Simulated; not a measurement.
{"formula": "CuAlS2", "space_group": "I-42d", "property": "point defect", "of": {"defect": "Mg on Cu's site"}, "method": {"name": "r²SCAN supercell at one k-point, searched from several starting structures in PBEsol, corrected for its size, and set against HSE06's band edges", "program": "VASP 6.6.1, with our DFT code for the band edges and the permittivity, and pydefect 0.10.1 for the correction", "known_error": "Twenty donors' levels were 0.15 eV from measured ones on average, but the seven deeper than 0.1 eV were 0.4 off and the worst 1.4; formation energies were 0.5 eV off for Schottky and Frenkel pairs, nearly all in halides, and a like calculation of neutral oxygen vacancies was 0.8 eV off."}, "notes": ["Charges from +1 to −1 were calculated, in a supercell of 48 atoms whose images lie 9.9 Å apart. There, at one mean-value k-point, away from Γ, VASP relaxed nine defect structures with PBEsol, and then, with r²SCAN, the best at each charge that the defect held. A relaxation stops, often at its first step in the second functional, once it is predicted to gain under 4 meV more in the first or 8 meV in the second, and that gain is counted. One that runs out of steps may have up to 50 meV left. The size correction (after Kumagai and Oba) uses a static permittivity of 7.8 to 8.1 by axis.", "This Mg has its usual valence at a charge of +1, so at −1 the last electrons may be trapped on the host's atoms beside it, or lie in its own 3s shell. Only the nearest neighbours are listed, so longer bonds may be left out. HSE06 often makes so wide a gap too narrow, by a few tenths of an eV or, in the widest, by over 2 eV, so levels may lie further from one edge or both than is given, and one just inside the true gap may be missed. The edges' error also passes into the formation energies of charged states, and of those with a shallow or localised carrier.", "The remaining notes are on the crystal's structure and ground state.", "r²SCAN puts Cu's and Ag's filled d levels too high, so such a compound's gap is typically 0.6 to 1.1 eV too narrow, and can close."], "caution": "Some of these results are doubtful; see the notes after them.", "values": {"host_band_gap_eV": 3.16, "stable_charges": [1, -1], "transition_levels": [{"charges": "+1/-1", "above_valence_band_eV": 2.6, "below_conduction_band_eV": 0.56}], "formation_energy_with_fermi_level_at_valence_band_top_eV": {"+1": -0.77, "0": 2.16, "-1": 4.43}, "formation_energy_with_fermi_level_in_mid_gap_eV": 0.81, "growth_for_these_energies": {"favours_the_defect": "most", "chemical_potentials_from_elements_at_0_K_eV": {"Mg": -2.04, "Cu": 0.0}, "in_equilibrium_with": ["elemental Cu", "solid MgAl₂S₄ from the Materials Project"]}, "capture_of_a_carrier": {"charge_before": -1, "captures": "hole", "zero_phonon_line_eV": 2.27, "relaxation_energy_eV": 0.64, "mean_phonon_energy_meV": 35, "huang_rhys_factor": 18.1, "classical_barrier_to_nonradiative_capture_eV": 1.04, "emission_peak_if_radiative_eV": 1.63, "emission_width_at_300_K_eV": 0.46}}, "structure": {"cell": {"a": 5.294, "c": 10.478}, "sites": [["Cu", "4a", 0, 0, 0], ["Al", "4b", 0, 0, 0.5], ["S", "8d", 0.2568, 0.25, 0.125]], "relaxed_in": "r²SCAN", "starting_structure": "a measured one from the Crystallography Open Database"}, "ground_state": {"method": "r²SCAN", "program": "our DFT code", "energy_above_hull_meV_per_atom": 0, "magnetic_order": "none"}, "notes_on_the_results": {"notes": ["Aligned by the mean electrostatic potential, HSE06's valence-band top lies 0.82 eV below r²SCAN's, and its conduction-band bottom 0.04 eV above r²SCAN's, whose gap is 2.29 eV with the supercell's settings. Unless it is said below, a deep level stays put while those edges move, so its depth changes by that edge's shift.", "The level (+1/−1) takes more than one electron at once (negative U), and there the charge 0 lies 0.33 eV higher.", "At a charge of +1, it has 4 S at 2.40 Å, where Cu had 4 S at 2.31 Å. At a charge of −1, it has 4 S at 2.41 to 2.54 Å and 1 Cu at 2.59 Å, where Cu had 4 S at 2.31 Å, and lies 0.3 Å off the site, and one Cu atom has moved 1.2 Å towards the defect's site.", "At a charge of −1 the defect can capture a hole from the valence-band top, which frees 2.27 eV. The atoms then move, by 3.0 amu^½ Å in mass-weighted distance, and give 0.64 eV to phonons, so the emission peaks at 1.63 eV. Of that relaxation, 0.07 eV is the correction for the cell's size, mostly for the ions' polarisation beyond it. The motion and its forces are only those within the cell. By the forces that set off that motion, the phonons' mean energy is 35 meV, and so the Huang–Rhys factor is 18. That makes the band 0.35 eV wide at half its height in the cold, and 0.46 eV at 300 K. The two states' parabolas cross 1.0 eV up, which is the classical barrier to capture without light. Any error in HSE06's gap passes into these energies. This capture is at the level (0/−1), 2.27 eV above the valence-band top and 0.88 eV below the conduction-band bottom. That isn't among the levels above, since the state at a charge of 0 misses being stable by 0.33 eV where it comes nearest. In that state, with one unpaired electron, it has 4 S at 2.40 to 2.48 Å and 1 Cu at 2.81 Å, where Cu had 4 S at 2.31 Å, and one Cu atom has moved 1.1 Å towards the defect's site. Stiff modes rule the phonons' mean energy, so the Huang–Rhys factor is a lower bound. In our tests in GaN, this method's emission peaks were 0.15 to 0.9 eV too low.", "These further numbers aren't settled. At a charge of 0 the search for a trapped electron found one that is bound by 0.10 eV, but only 20% of it lies on its leading atom. The distortion that traps the electron costs 1.31 eV, so that its light would peak at 1.74 eV.", "With the Fermi level less than 0.77 eV above the valence-band top its energy is below zero, so it would form until it had pushed the Fermi level back."]}, "run_times": {"this_property": ["Our DFT code, r²SCAN single point (8 atoms, 75 k-points): 2 s on 4 vCPUs (AMD EPYC).", "Our DFT code, HSE06 single point with band energies (8 atoms, 75 k-points, bands at 2 k-points): 17 s on 16 vCPUs (AMD EPYC).", "Our DFT code, r²SCAN single point with band energies (8 atoms, 147 k-points, bands at 4 k-points): 3 s on 4 vCPUs (AMD EPYC).", "Our DFT code, r²SCAN DFPT Γ-point phonons, permittivity and Born charges with their ground state (8 atoms, 5×5×5 k-mesh, 6×6×6 k-mesh for the field's response in a reduced basis): 66 s on 16 vCPUs (AMD EPYC).", "pydefect, finite-size charge corrections, 13 runs: 2 to 3 s each on 4 vCPUs (Intel Xeon), summing to 27 s.", "Its runs, timed or not, include those on the perfect crystal, and any on an element, but not those behind its hull of competing phases."]}}